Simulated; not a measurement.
{"formula": "CoNiRh", "space_group": "Imm2", "property": "relaxed structure and formation energy", "method": {"name": "r²SCAN", "program": "dft", "known_error": "On magnetic metals in our tests, it missed measured formation enthalpies by 0.08 eV per atom and volumes by 2% on average. Its competing phases and elements may have used any of our builds. Put on one zero, their energies agreed within 0.13 meV per atom in nine of ten, but about one magnetic run in fifty ended in another state."}, "notes": ["A learned potential took the relaxation's first steps, and DFT finished it. No distortion of lower symmetry was looked for, except any that an order of spins or orbitals brings, so the crystal may be unstable against one.", "The hull is built from a list of measured and predicted phases of these elements, in the same method. Most of those were relaxed by a learned potential and then loosely by DFT, which in a few left the potential's cell as it was.", "In our tests the cohesive energies of 22 transition metals missed by 0.4 eV per atom on average, and a compound carries its elements' errors in proportion.", "The states at the Fermi level are averaged over about 0.1 eV.", "The formation energy is relative to ferromagnetic fcc Co (lower in r²SCAN than its usual form), ferromagnetic fcc Ni and fcc Rh.", "Our list of phases has no other structure of this formula, so none was compared.", "r²SCAN puts the magnetic metals Cr, Fe and Co too low in energy beside many of their compounds, so one that has been made can seem unstable, most of all where that element is among its competing phases. In our tests, the formation energies of CoSb, Co₂P, Zr₂Co, HfCo₂, FeGe, FeSi and Cr₃Si lay about 0.1 to 0.2 eV per atom above measured ones, but those of Pt's alloys with Cr or Fe (CrPt₃, FePt, FePt₃ and Fe₃Pt) lay about as far below.", "The calculation leaves out spin–orbit coupling, which is strong on Rh, and can change or remove the moments, and with them the order and any gap.", "r²SCAN can give a metal moments that are too large, or that the real one lacks, and can choose the wrong order."], "values": {"formation_energy_eV_per_atom": 0.023, "energy_above_hull_meV_per_atom": 41, "cohesive_energy_eV_per_atom": 4.92, "band_gap_eV": 0.0, "states_at_fermi_level_per_eV_per_atom": 0.97, "unenhanced_sommerfeld_coefficient_mJ_per_K2_per_mol_of_atoms": 2.28, "density_g_per_cm3": 10.21, "volume_Å3_per_atom": 11.95, "magnetic_order": "ferromagnetic", "kind_of_order_is_decided_in_this_method": true, "net_moment_μB_per_formula_unit": 3.7, "dimensions_of_bonding": 3, "is_polar": true, "nearest_neighbours_Å": {"Co–Ni": 2.54, "Ni–Rh": 2.54}, "neighbours": {"Co": "5 Ni (4 at 2.54 and 1 at 2.61 Å), 5 Rh (1 at 2.55 and 4 at 2.57 Å) and 2 Co at 2.59 Å [cuboctahedron]", "Ni": "5 Co (4 at 2.54 and 1 at 2.61 Å), 5 Rh (1 at 2.54 and 4 at 2.57 Å) and 2 Ni at 2.59 Å [cuboctahedron]", "Rh": "5 Ni (1 at 2.54 and 4 at 2.57 Å), 5 Co (1 at 2.55 and 4 at 2.57 Å) and 2 Rh at 2.59 Å [cuboctahedron]"}, "lowest_mixture_of_other_formulas": [{"formula": "Co7Rh6", "space_group": "R-3m", "share_of_atoms": 0.596, "formation_energy_eV_per_atom": -0.029, "structure_is_from": "our own calculations"}, {"formula": "Ni4Rh", "space_group": "I4/m", "share_of_atoms": 0.292, "formation_energy_eV_per_atom": -0.002, "structure_is_from": "Alexandria"}, {"formula": "CoNi8", "space_group": "I4/mmm", "share_of_atoms": 0.113, "formation_energy_eV_per_atom": -0.007, "structure_is_from": "Alexandria"}], "energy_above_that_mixture_meV_per_atom": 41}, "structure": {"cell": {"a": 2.593, "b": 3.588, "c": 7.706}, "sites": [["Co", "2a", 0, 0, 0], ["Ni", "2a", 0, 0, 0.3386], ["Rh", "2a", 0, 0, 0.6687]], "relaxed_in": "r²SCAN", "before_relaxation": {"source": "a calculated one from the Alexandria database", "space_group": "Imm2", "cell": {"a": 2.615, "b": 3.618, "c": 7.781}, "sites": [["Co", "2a", 0, 0, 0], ["Ni", "2a", 0, 0, 0.339], ["Rh", "2a", 0, 0, 0.6682]]}}, "run_times": {"relaxation_and_ground_state": ["The learned potential PET-OMat, first guess at the structure, which DFT may not use (3 atoms): 9 s on 4 vCPUs (AMD EPYC).", "r²SCAN single point, 13 runs: from 8 s (3 atoms, 243 k-points, spin-polarised) to 45 s (6 atoms, 1,200 k-points, spin-polarised) on 4 vCPUs (AMD EPYC), summing to 3.9 min.", "r²SCAN single point, 11 runs (spin-polarised, light settings): from 11 s (6 atoms, 800 k-points) to 19 s (12 atoms, 320 k-points) on 16 vCPUs (AMD EPYC), summing to 2.6 min.", "r²SCAN relaxation (3 atoms, 1,125 k-points, spin-polarised, 7 steps): 37 s on 4 vCPUs (AMD EPYC).", "r²SCAN relaxation, 3 runs (spin-polarised): from 17 s (6 atoms, 528 k-points, 7 steps) to 56 s (3 atoms, 6,000 k-points, 8 steps) on 16 vCPUs (AMD EPYC), summing to 94 s.", "r²SCAN single point with band energies (3 atoms, 6,000 k-points, bands at 915 k-points, spin-polarised): 29 s on 16 vCPUs (AMD EPYC).", "Together these used 94 vCPU-minutes."]}}